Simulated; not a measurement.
{"formula": "Fe3Ga", "space_group": "Fm-3m", "property": "relaxed structure and ground state", "method": {"name": "vdW-DF2", "program": "VASP 6.6.1", "in_general": "The crystal is relaxed with density functional theory in VASP, a plane-wave PAW code, using vdW-DF2, a nonlocal van der Waals functional, with spin. DFT starts from a learned potential's guess (PET-MAD or PET-OMat) where that lies near the starting structure, and from the starting structure too where the guess goes far. A few collinear magnetic orders are tried wherever a moment survives, and the relaxation keeps the starting symmetry unless such an order lowers it. All this is at 0 K, for perfectly ordered crystals, without zero-point energy, spin–orbit coupling or a Hubbard U. VASP gives the energies, forces and stresses, and our own optimiser moves the atoms and the cell, with the stress corrected for the finite cutoff.", "caveats": ["This functional's exchange is a GGA's, which makes a magnetic insulator's gap far too narrow, or closes it. In our test rev-vdW-DF2 gave NiCl₂ 1.0 eV, where HSE06 gave 4.2.", "Fe–Ga crystals of this composition are usually body-centred cubic, and only partly ordered. This is their fully ordered form, in Fm-3m, with the same cubic axes."]}, "notes": ["This functional's exchange is a GGA's, which makes a magnetic insulator's gap far too narrow, or closes it. In our test rev-vdW-DF2 gave NiCl₂ 1.0 eV, where HSE06 gave 4.2."], "structure": {"cell": {"a": 5.899}, "sites": [["Fe", "4a", 0, 0, 0], ["Fe", "8c", 0.25, 0.25, 0.25], ["Ga", "4b", 0.5, 0.5, 0.5]], "relaxed_in": "vdW-DF2", "starting_structure": "a calculated one from the Materials Project", "before_relaxation": {"space_group": "Fm-3m", "cell": {"a": 5.783}, "sites": [["Fe", "4a", 0, 0, 0], ["Fe", "8c", 0.25, 0.25, 0.25], ["Ga", "4b", 0.5, 0.5, 0.5]]}}, "values": {"volume_Å3_per_atom": 12.83, "density_g_per_cm3": 7.68, "formation_energy_eV_per_atom": 0.03, "band_gap_eV": 0.0, "magnetic_order": "ferromagnetic", "net_spin_moment_μB_per_formula_unit": 6.37, "largest_atomic_spin_moment_μB": 2.42}, "notes_on_the_results": {"notes": ["Relaxed Fe₃Ga: space group Fm-3m, 4 atoms in the primitive cell, 12.83 Å³ per atom, 7.68 g/cm³", "Neighbours: Fe1 has 8 Fe at 2.55 Å and 6 Ga at 2.95 Å. Fe2 has 4 Ga at 2.55 Å and 10 Fe (4 at 2.55 and 6 at 2.95 Å). Ga has 14 Fe (8 at 2.55 and 6 at 2.95 Å).", "Formation energy: 0.030 eV per atom, from ferromagnetic bcc Fe (space group Im-3m) and α-Ga (space group Cmce).", "Magnetism: ferromagnetic, with a net moment of 6.37 μB per formula unit (μ₀M = 1.446 T). The moments within atomic spheres, whose radii are about 0.4 of each atom's shortest bond and so grow with it, are Fe1 2.42, Fe2 2.11, Ga −0.08 μB.", "This is the lowest state found from 14 collinear starts. On the structure relaxed from parallel spins, rougher runs with fewer k-points give the states these energies in meV per Fe, by the share of pairs that are opposed: parallel, 0; 1/4 of Fe1–Fe2 at 2.55 Å and half of Fe2–Fe2 at 2.95 Å, +65; 1/4 of Fe1–Fe2 at 2.55 Å and 1/3 of Fe2–Fe2 at 2.95 Å, +70; all of Fe1–Fe2 at 2.55 Å and none of Fe2–Fe2 at 2.95 Å, +276. With each relaxed and with the full k-points, the best other state of this shape lies 60 meV per Fe higher. One opposed order ends in a cell of another shape, which differs from this one by a strain of up to 11%, and lies 39 meV per Fe above this state. That isn't a coupling of the spins, and isn't counted as one. An order that turns over less often, as with two layers up and two down, or unevenly, as with one spin in four, lies closer to parallel spins, at +39 meV per Fe with the full k-points, but isn't counted as the best other state. The list leaves out further states, from +90 up.", "Band gap (vdW-DF2): none, so it is a metal. The density of states at the Fermi level, averaged over about 0.1 eV, is 1.08 per eV per atom. Its spin polarisation is 48%, in favour of the minority spin."]}, "run_times": {"this_calculation": ["VASP, vdW-DF2 single point, 17 runs: from 16 s (4 atoms, 432 k-points, light settings) to 48 min (8 atoms, 256 k-points, spin-polarised, light settings) on 16 vCPUs, summing to 70 min.", "VASP, vdW-DF2 single point, 2 runs (16 atoms, spin-polarised): 4.4 min (108 k-points, light settings) and 10 min (240 k-points) on 32 vCPUs (AMD EPYC).", "The learned potential PET-OMat, finite-difference Hessian to precondition DFT's relaxation, 7 runs: from 7 s (4 atoms) to 14 s (16 atoms) on 4 vCPUs (AMD EPYC), summing to 79 s.", "VASP, vdW-DF2 relaxation, 5 runs (spin-polarised): from 2.6 min (4 atoms, 7×7×7 k-mesh, 3 steps) to 19 min (8 atoms, 245 k-points, 7 steps) on 16 vCPUs, summing to 37 min.", "VASP, vdW-DF2 relaxation, 2 runs (16 atoms, spin-polarised): 14 min (108 k-points, 3 steps) and 51 min (96 k-points, 11 steps) on 32 vCPUs.", "VASP, vdW-DF2 single point with band energies (4 atoms, 13×13×13 k-mesh, bands at 96 k-points, spin-polarised): 86 s on 16 vCPUs (AMD EPYC).", "Together these used 71 vCPU-hours."]}}